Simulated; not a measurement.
{"formula": "Ca3Ti5O12", "space_group": "C2/c", "property": "orbital make-up of the electronic states", "method": {"name": "r²SCAN+U (U = 1.4 eV on Ti), with Löwdin's projections of the states", "program": "our DFT code", "known_error": "In our tests on eleven compounds of Cr to Ni, VASP's U, which acts on other orbitals than our DFT code's, gave the d states 1 to 9 points more of the valence edge, in one made the lowest empty state another band's, and moved the d states' centre up by up to 0.4 eV and the anion's p down by up to 0.6 in the five where those were compared, while another choice of orbitals often changes a share by 10 to 60% of itself."}, "notes": ["Our DFT code projects the states on free atoms' orbitals, made orthogonal by Löwdin's method, and our own script averages over energy, so counts and shares are approximate.", "A shell's centre is the mean energy of the middle 80% of its filled states, over all its element's atoms, and its marks are the means around their 10% and 90% points. Its count includes its share of the bonds, so a formally empty shell has one too.", "What a shell has below the lowest energy that is counted, as in the 2s bands of N, O and F, is left out, so its count can be short.", "Energies are from the valence-band top, and states are counted down to −12 eV. A shell may have gaps between its marks, so its centre is a mean and needn't be a level. Weight in a distant band can pull a mark far out, and the centre too.", "The U lowers the filled states of the shell that it acts on and raises the empty ones, so these figures depend on its size.", "The shares of the highest filled and the lowest empty state are means over any states that are degenerate with them. Those within 0.3 eV can differ, since a flatter band nearby can outweigh that state.", "The rest of the states lies in shells that aren't named, such as most elements' outer s, or in no orbital, as between the atoms. Most metals' empty p shells aren't projected on, so their neighbours' counts and shares take in part of that weight.", "The empty d shell of Ca is projected on for the shares, and not for the counts.", "The d shell of Ca is wide enough to take in part of the neighbours' states, so its weight in the filled states can be too high.", "The remaining notes are on the crystal's structure and ground state.", "The crystal's structure is within 0.1 Å of space group R-3c.", "r²SCAN+U can choose the wrong magnetic order, or give one to a crystal that really has none.", "A U can give moments to a compound with one d electron that really has none, as it does the metal SrVO₃, and VO₂, whose ions really pair.", "With a U, an order of the d orbitals can distort a crystal far more than it really does."], "caution": "The crystal's structure or ground state is in some doubt; see the notes after the results.", "structure": {"cell": {"a": 12.593, "b": 17.816, "c": 10.891, "beta": 125.3}, "sites": [["Ca", "4e", 0, 0.1244, 0.25], ["Ca", "4e", 0, 0.6251, 0.25], ["Ca", "8f", 0.0616, 0.1871, 0.6249], ["Ca", "8f", 0.1871, 0.437, 0.3758], ["Ti", "4a", 0, 0, 0], ["Ti", "4b", 0, 0.5, 0], ["Ti", "4c", 0.25, 0.25, 0], ["Ti", "4d", 0.25, 0.25, 0.5], ["Ti", "8f", 0.0621, 0.3118, 0.1254], ["Ti", "8f", 0.1888, 0.0624, 0.8743], ["Ti", "8f", 0.249, 0.1247, 0.2474], ["O", "8f", 0.0079, 0.4067, 0.1208], ["O", "8f", 0.0541, 0.2384, 0.4145], ["O", "8f", 0.08, 0.0992, 0.097], ["O", "8f", 0.086, 0.293, 0.9789], ["O", "8f", 0.1112, 0.0098, 0.4146], ["O", "8f", 0.1356, 0.4494, 0.7075], ["O", "8f", 0.1375, 0.1568, 0.8807], ["O", "8f", 0.1378, 0.4591, 0.9804], ["O", "8f", 0.1469, 0.0608, 0.6846], ["O", "8f", 0.1834, 0.2989, 0.8015], ["O", "8f", 0.2109, 0.3079, 0.3202], ["O", "8f", 0.233, 0.1473, 0.3976]], "relaxed_in": "r²SCAN+U (U = 1.4 eV on Ti)", "starting_structure": "a calculated one from the Alexandria database"}, "values": {"filled_shells": {"Ti 3d": {"electrons_per_atom": 2.1, "centre_eV": -4.76, "lower_mark_eV": -6.2, "upper_mark_eV": -0.2}, "O 2p": {"electrons_per_atom": 5.0, "centre_eV": -4.75, "lower_mark_eV": -6.1, "upper_mark_eV": -3.4}}, "shares_within_0.3_eV_of_the_valence_band_top_percent": {"Ti 3d": 86, "O 2p": 12, "Ca 3d": 1, "the rest": 2}, "shares_within_0.3_eV_of_the_conduction_band_bottom_percent": {"Ti 3d": 87, "O 2p": 6, "Ca 3d": 4, "the rest": 3}, "shares_of_the_highest_filled_state_percent": {"Ti 3d": 85, "O 2p": 13, "Ca 3d": 1, "the rest": 2}, "shares_of_the_lowest_empty_state_percent": {"Ti 3d": 90, "O 2p": 6, "Ca 3d": 1, "the rest": 2}}, "ground_state": {"method": "r²SCAN+U", "program": "our DFT code", "energy_above_hull_meV_per_atom": 9, "magnetic_order": "antiferromagnetic", "kind_of_order_is_decided_in_this_method": false}, "notes_on_the_results": {"notes": ["The remaining notes are on the crystal's structure and ground state.", "The crystal's relaxation began in space group Ia-3d with 80 atoms in the primitive cell, and didn't keep that symmetry.", "The magnetic order is undecided, since the lowest states are too close to rank with confidence.", "The electrons with a U may settle in several states, and this is the lowest that a search found in this cell."]}, "run_times": {"this_property": ["Our DFT code, r²SCAN+U single point with density of states, 2 runs (80 atoms, 3×3×3 k-mesh, 7×7×7 k-mesh for the density of states, spin-polarised): 51 to 71 min each on 16 vCPUs (Intel Xeon).", "Of these, the runs added for the analysis of the shells (methods run: r²SCAN+U) used 14 vCPU-hours.", "Of these, the runs added for the analysis of the band edges (methods run: r²SCAN+U) used 19 vCPU-hours.", "A calculation may also rest on runs that weren't added for it."]}}